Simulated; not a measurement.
{"film": "amorphous SiO₂ of ordinary density, built by bond switching", "guest": "Ta", "charge": "+1", "method": "Plane-wave PAW DFT in our DFT code, at Γ, in fixed periodic cells with one added atom of the guest. Many starts were proposed by a learned potential, and r²SCAN found every structure here, with a cutoff of 330 eV, coarse grids and a held total spin. Energies are single points at those structures, with a free spin and the program's search for lower electronic states, in r²SCAN, r²SCAN+rVV10 and PBEsol at 570 eV, and in HSE06 and DD-PBE0 at 510 eV. (The cutoffs are smooth, and the program's warnings quote their upper ends, 10% higher.) Another method may prefer another site, spin or path than r²SCAN's. DD-PBE0 is PBE0 with 1/ε∞ of exact exchange, here 0.47. A full shell with a wide gap was tested for a magnetic state only in r²SCAN. There is no spin–orbit coupling, and no thermal or zero-point term. A cell's highest filled and lowest empty Kohn–Sham levels are given where they lie at the guest, shifted for its images, which can put them outside the gap.", "cells": "The film is modelled by 5 periodic cells, with no surface, which were chosen from 12 for a low energy and a wide gap. Each was built from chosen groups, with no dangling bond, by Wooten, Winer and Weaire's bond switching on our own rough springs, at a chosen 2.2 g/cm³, so its chemistry is assumed, and a deposited film has more defects. The learned potential PET-MAD-S 1.6 then relaxed each, with or without a brief anneal, and kept whichever of 50 or more local disturbances lowered it, and r²SCAN+rVV10 relaxed it to zero stress. This record uses 2 of them.", "check_against_measurements": "This film and charge haven't been checked. In the method's main check, which it missed, singly charged ions' barriers in SiO₂ and As₂Se₃ were about a quarter too low. Six looser comparisons were from 56% too low to 31% too high, and four disputed or doubtful measurements were missed by factors of 2 to 9.", "known_errors": "Cells' barriers scatter by a median 21% of their mean. A missed chain leaves a barrier too high, and a missed site too low. Searched twice as hard from another seed, 11 barriers under 2.8 eV moved by a mean of 7% (37% at worst). Higher ones are usually too high: 11 moved by a mean of 12% (39% at worst), mostly downwards. The RPA, at r²SCAN's structures, differed from 113 full shells' barriers by a mean of 4%, and VASP's r²SCAN from 14 barriers by 1%. In cells four times as large, 9 barriers at charge +1 moved by a mean of 1.4%, and 3 other saddles weren't found again. Real films have rarer and deeper traps, and other defects, than a few small cells do.", "film_alone": {"atoms_in_a_cell": {"Si": 36, "O": 72}, "density_g_per_cm3": 2.27, "r²SCAN_permittivity_at_Γ_as_a_median_of_three_cells": {"static": 3.81, "optical": 2.13}, "gap_at_Γ_eV": {"r²SCAN": 6.45, "r²SCAN+rVV10": 6.32, "PBEsol": 5.72, "HSE06": 7.55, "DD-PBE0": 10.63}}, "definitions": "A cell's barrier is the highest top on the lowest chain of hops found that takes the guest from its lowest site to a site at least 10 Å away, and counts from the lowest site. The search, in r²SCAN, pulled the guest from the low sites in many directions, ran elastic bands between some of them, converged the saddles that mattered, and relaxed to both sides of each. The other methods were run only at the first site and r²SCAN's one or two highest tops, so they can miss their own highest. It's that atom's own barrier, with no field and no other defect. The charge is the whole cell's, and the barrier has no correction for its images. The film's strain energy is that of its atoms as they stand, with the guest taken away, over the untouched film. Its lasting change compares the last site with the first, each emptied and relaxed. Two of the film's atoms count as bonded up to 0.33 Å over their covalent radii's sum, unless both are Si, Ge, B or P and they share two or more N, O or C neighbours. A bond is listed as broken or made only if their distance also changes by over 0.5 Å, and a metal's contacts with metals, Si or Ge aren't listed.", "this_charge's_mean_energy_over_the_stablest_at_mid-gap_eV": {"r²SCAN": 0.0, "HSE06": 0.0}, "mean_barrier_eV": {"r²SCAN+rVV10": 4.56, "PBEsol": 4.32, "HSE06": 4.8, "DD-PBE0": 5.14}, "methods_spread_percent_of_r²SCAN's": 18, "methods_agree_on_the_cells'_order": true, "rates": {"about": "log₁₀ of the rate a second of such a move, from each method's mean barrier, with an assumed prefactor of 10¹³ a second, no field, and the film and the charge unchanged. An error of 0.2 eV is 1.5 powers of ten at 400 °C.", "100 °C": {"r²SCAN": -49.3, "r²SCAN+rVV10": -48.6, "PBEsol": -45.3, "HSE06": -51.8, "DD-PBE0": -56.4, "r²SCAN's_slowest_and_fastest_cells": [-58.3, -40.2]}, "400 °C": {"r²SCAN": -21.5, "r²SCAN+rVV10": -21.1, "PBEsol": -19.3, "HSE06": -22.9, "DD-PBE0": -25.5, "r²SCAN's_slowest_and_fastest_cells": [-26.5, -16.5]}}, "by_cell": {"cell 1": {"search": "246 pulls (90 of them drawing together atoms of the film that had lost a bond) and 8 bands met 199 sites and 8 converged saddles, in 11,114 force calls, of which the last 7,839 gained little or nothing.", "barrier_eV": {"r²SCAN+rVV10": 5.23, "PBEsol": 5.14, "HSE06": 5.46, "DD-PBE0": 5.74, "r²SCAN in VASP 6.6.1": 5.46}, "r²SCAN": {"lowest_site": {"film's_bonds_changed": {"broken": {"Si–O": 3}}, "neighbours_Å": "O 1.84, O 1.85, O 1.92, O 2.10", "guest's_Bader_charge_e": 2.5, "cell's_moment_μB": 0, "highest_filled_level": {"over_the_film's_valence_edge_eV": 1.45, "share_on_the_guest": 0.3}, "lowest_empty_level": {"over_the_film's_valence_edge_eV": 3.06, "share_on_the_guest": 0.13}, "film's_strain_energy_eV": 14.4}, "highest_top": {"distance_from_the_lowest_site_Å": 6.8, "film's_bonds_changed_since_then": {"broken": {"Si–O": 1}, "made": {"Si–O": 3}}, "neighbours_Å": "O 1.82, O 2.18, O 2.33, Si 2.40", "guest's_Bader_charge_e": 1.54, "cell's_moment_μB": 0.0, "guest's_Hirshfeld_moment_μB": 0.04, "highest_filled_level": {"over_the_film's_valence_edge_eV": 2.52, "share_on_the_guest": 0.71}, "lowest_empty_level": {"over_the_film's_valence_edge_eV": 4.15, "share_on_the_guest": 0.61}, "film's_strain_energy_eV": 9.98}, "hops": [{"top_eV": 1.45, "neighbours_at_the_top_Å": "O 1.82, O 1.83, O 2.18, Si 2.46, O 2.66, O 2.83", "next_site_eV": 0.91, "neighbours_there_Å": "O 1.84, O 1.90, O 2.18, Si 2.36", "guest_moves_Å": 1.9, "film's_largest_move_Å": 2.5, "lesser_sites_passed": 2}, {"top_eV": 4.36, "neighbours_at_the_top_Å": "O 1.85, O 2.16, O 2.22, O 2.50, O 2.55", "next_site_eV": 2.18, "guest_moves_Å": 3.2, "film's_largest_move_Å": 1.5, "lesser_sites_passed": 1}, {"neighbours_at_the_top_Å": "O 1.82, O 2.18, O 2.33, Si 2.40", "next_site_eV": 2.55, "neighbours_there_Å": "O 1.82, O 2.20, O 2.37, Si 2.41", "guest_moves_Å": 2.3, "film's_largest_move_Å": 1.9, "lesser_sites_passed": 1}, {"top_eV": 3.66, "top_is": "the highest point of a pull or a band, as no saddle converged", "neighbours_at_the_top_Å": "O 1.97, O 2.28, Si 2.53, O 2.56, O 2.56, O 2.69", "next_site_eV": 3.79, "neighbours_there_Å": "O 1.86, O 2.12, O 2.47, Si 2.63, O 2.70, O 2.90", "guest_moves_Å": 1.5, "film's_largest_move_Å": 1.2}, {"top_eV": 4.22, "top_is": "the highest point of a pull or a band, as no saddle converged", "neighbours_at_the_top_Å": "O 1.93, O 2.05, O 2.33, O 2.41, Si 2.47, O 2.55, Si 2.77", "next_site_eV": 3.09, "neighbours_there_Å": "O 1.92, O 2.13, O 2.16, Si 2.40, O 2.50", "guest_moves_Å": 1.1, "film's_largest_move_Å": 0.9}, {"top_eV": 4.16, "neighbours_at_the_top_Å": "O 1.81, O 2.11, O 2.35, Si 2.43", "next_site_eV": 3.2, "neighbours_there_Å": "O 1.82, O 2.23, O 2.37, O 2.45, Si 2.45", "guest_moves_Å": 2.6, "film's_largest_move_Å": 1.6}], "film's_bonds_changed_at_the_end": {"broken": {"Si–O": 1}, "made": {"Si–O": 3}}, "lasting_change_in_the_film_eV": -0.12}}, "cell 2": {"search": "4 paths that a learned potential proposed, 668 pulls (272 of them drawing together atoms of the film that had lost a bond) and 26 bands met 456 sites and 46 converged saddles, in 32,130 force calls, of which the last 1,569 gained little or nothing.", "barrier_eV": {"r²SCAN": 3.94, "r²SCAN+rVV10": 3.89, "PBEsol": 3.49, "HSE06": 4.14, "DD-PBE0": 4.54}, "r²SCAN": {"lowest_site": {"film's_bonds_changed": {"broken": {"Si–O": 2}}, "neighbours_Å": "O 1.83, O 1.91, O 2.13, O 2.17, O 2.19, Si 2.51", "guest's_Bader_charge_e": 2.3, "cell's_moment_μB": 0, "highest_filled_level": {"over_the_film's_valence_edge_eV": 1.88, "share_on_the_guest": 0.37}, "lowest_empty_level": {"over_the_film's_valence_edge_eV": 4.13, "share_on_the_guest": 0.62}, "film's_strain_energy_eV": 11.38}, "highest_top": {"distance_from_the_lowest_site_Å": 11.0, "film's_bonds_changed_since_then": {"broken": {"Si–O": 3}, "made": {"Si–O": 2, "Si–Si": 1}}, "neighbours_Å": "O 1.70, O 1.88, O 2.29, Si 2.44, O 2.63, O 2.78", "guest's_Bader_charge_e": 2.16, "cell's_moment_μB": 0, "highest_filled_level": {"over_the_film's_valence_edge_eV": 0.18, "share_on_the_guest": 0.33}, "lowest_empty_level": {"over_the_film's_valence_edge_eV": 3.92, "share_on_the_guest": 0.61}, "film's_strain_energy_eV": 14.48}, "hops": [{"top_is": "the highest point of a pull or a band, as no saddle converged", "neighbours_there_Å": "O 1.88, O 1.91, O 2.25, O 2.37, O 2.39, Si 2.40", "guest_moves_Å": 1.5, "film's_largest_move_Å": 2.7}, {"neighbours_at_the_top_Å": "O 1.86, O 2.18, O 2.20, O 2.29, Si 2.48", "neighbours_there_Å": "O 1.86, O 1.92, O 2.16, Si 2.50, Si 2.55, O 2.57", "guest_moves_Å": 3.1, "film's_largest_move_Å": 2.0, "lesser_sites_passed": 4}, {"neighbours_at_the_top_Å": "O 1.84, O 2.06, O 2.63, O 2.70", "neighbours_there_Å": "O 1.71, O 1.84, O 2.28, O 2.63, Si 2.69, O 2.71", "guest_moves_Å": 3.6, "film's_largest_move_Å": 2.2, "lesser_sites_passed": 7}, {"neighbours_at_the_top_Å": "O 1.77, O 1.85, O 2.35, O 2.45, O 2.57", "neighbours_there_Å": "O 1.83, O 1.86, O 1.87, O 2.31, O 2.36, Si 2.56", "guest_moves_Å": 1.3, "film's_largest_move_Å": 2.8, "lesser_sites_passed": 2}, {"neighbours_at_the_top_Å": "O 1.79, O 1.84, O 2.13, O 2.25, O 2.67, Si 2.69", "neighbours_there_Å": "O 1.72, O 1.85, O 2.19, O 2.27, Si 2.55, O 2.63", "guest_moves_Å": 0.6, "film's_largest_move_Å": 3.2, "lesser_sites_passed": 2}, {"neighbours_at_the_top_Å": "O 1.70, O 1.88, O 2.29, Si 2.44, O 2.63, O 2.78", "neighbours_there_Å": "O 1.70, O 1.81, O 2.20, O 2.36, Si 2.64", "guest_moves_Å": 4.3, "film's_largest_move_Å": 5.9, "lesser_sites_passed": 2}], "film's_bonds_changed_at_the_end": {"broken": {"Si–O": 3}, "made": {"Si–O": 2, "Si–Si": 1}}, "lasting_change_in_the_film_eV": 7.36}}}, "doubts": ["Some of these results are doubtful; see the notes after them."], "notes_on_the_results": {"doubts": ["In cell 1 the guest leaves the film damaged, so a lower way probably exists, which may be a collective one.", "In cell 2 the guest leaves the film damaged, so a lower way probably exists, which may be a collective one.", "The search in cell 2 was still finding lower chains or sites near its end."]}, "run_times": ["further relaxations at one charge, in r²SCAN at the searches' cutoff, in our DFT code, 2 runs (109 atoms): 105 to 106 s each on one H100.", "a stretch of the search for hops, in r²SCAN at the searches' cutoff, in our DFT code, 4 runs (109 atoms): 499 to 3,101 s each on one H100.", "searches for saddles and their ends with a learned potential, and not DFT, 4 runs (109 atoms): 645 to 814 s each on one shared H100.", "bands that could complete a lower chain, in r²SCAN at the searches' cutoff, in our DFT code (109 atoms): 55 s on one H100.", "single points in r²SCAN, with the search for lower states, in our DFT code, 8 runs (108 to 109 atoms): 88 to 1,869 s each on 8 vCPUs (AMD EPYC 9755).", "single points in r²SCAN, then r²SCAN+rVV10, then PBEsol, with the search for lower states, in our DFT code, 4 runs (109 atoms): 250 to 698 s each on 8 vCPUs (AMD EPYC 9755).", "single points in HSE06, then DD-PBE0, with the search for lower states, in our DFT code, 4 runs (109 atoms): 32 to 81 s each on one H100.", "relaxations of the film with the guest taken out, in r²SCAN at the searches' cutoff, in our DFT code, 2 runs (108 atoms): 270 to 314 s each on 4 vCPUs (AMD EPYC 9755).", "saddles from proposed paths, in r²SCAN at the searches' cutoff, in our DFT code (109 atoms): 164 s on one H100."]}